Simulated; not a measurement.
{"formula": "NbNiPt5", "space_group": "P4/mmm", "property": "magnetocrystalline anisotropy and orbital moments", "method": {"name": "r²SCAN with spin–orbit coupling, in the projected form, by second variation, summed by tetrahedra", "program": "dft", "known_error": "On 20 ferromagnetic metals in our tests, given their measured structures and orders, it had the measured easy direction for 16 and the anisotropy constant within a factor of two for 10, but another order can reverse its sign. r²SCAN has no unique form for spins that can tilt. On 60 random magnets with small cells, in the DFT code but with smearing, older PAW data and coarser k-meshes, the spin–orbit part in its multicollinear form, which we trust less, differed from the projected form's by a median of 21%, and had the other sign for 6. In the projected form, second variation came within 10% of self-consistent runs for 56 of the 58 of those that had both."}, "notes": ["The anisotropy is for 0 K, and includes the dipolar energy. We haven't tested the orbital moments against measurements.", "An element's sites are numbered as they come in the structure.", "The remaining notes are on the crystal's structure and ground state.", "r²SCAN can give a metal moments that are too large, or that the real one lacks, and can choose the wrong order."], "caution": "Some of these results are doubtful; see the notes after them.", "values": {"anisotropy_constant_MJ_per_m3": 0.15, "anisotropy_energy_meV_per_magnetic_atom": 0.1, "easy_axis": "c", "direction_is_clear_of_the_k_point_error": false, "spin_magnetisation_T": 0.19, "orbital_moments_μB": {"spins along c": {"Nb": 0.007, "Ni": 0.006, "Pt1": 0.01, "Pt2": 0.047}, "spins along [110]": {"Nb": -0.003, "Ni": 0.03, "Pt1": 0.014, "Pt2": 0.043}}}, "structure": {"cell": {"a": 3.959, "c": 6.947}, "sites": [["Nb", "1a", 0, 0, 0], ["Ni", "1d", 0.5, 0.5, 0.5], ["Pt", "1c", 0.5, 0.5, 0], ["Pt", "4i", 0, 0.5, 0.2792]], "relaxed_in": "r²SCAN", "starting_structure": "a calculated one from the Alexandria database"}, "ground_state": {"method": "r²SCAN", "program": "dft", "energy_above_hull_meV_per_atom": 50, "magnetic_order": "ferromagnetic", "kind_of_order_is_decided_in_this_method": false}, "notes_on_the_results": {"notes": ["Spin–orbit coupling is added to the collinear state by second variation. In r²SCAN the spin moments within atomic spheres are Nb −0.05, Ni 1.02, Pt1 0.10, Pt2 0.21 μB.", "The easy axis comes out as c. Spins at right angles to it, along [110], cost 0.105 meV per magnetic atom more, so K = 0.154 MJ/m³, to within about 0.139 from the k-points and how they are summed. K is too near its error, so which direction is easier isn't settled.", "In meV per magnetic atom, the energy along [110] less that along c is made of −0.083 from spin–orbit coupling in second variation with smearing, +0.189 from removing the smearing and −0.002 from the dipolar fields between the atoms (without a sample's shape). Half the change in each element's spin–orbit energy is Nb +0.022, Ni −0.441, Pt +0.361. That splits what two elements cause together equally between them, and would add up to the first part if second order were exact. The shares leave out what removing the smearing adds, so they are at best a rough guide to which element causes the anisotropy.", "Orbital moments are means over a site's atoms, projected on orthogonalised (Löwdin) atomic orbitals, in second variation, and positive where parallel to the atom's spin.", "The anisotropy field 2|K|/M would be 1.99 T and the hardness 2.27, but no field, magnetic hardness or energy product is given as a value, since K's sign isn't settled.", "The elements' parts nearly cancel, so second variation may be far off a self-consistent result.", "The dipolar part is summed over the spin density of the run without spin–orbit coupling. It leaves out each atom's field on itself, taking an atom to be all the points that lie nearest to it.", "In its projected form, r²SCAN sees the spin density only along the direction that is being tested, so a tilt of the spins away from that direction has no exchange field.", "By the DFT code's own check, second variation's spin–orbit part may be off even in sign, through terms of higher order in the coupling or too coarse a k-mesh.", "The finest k-mesh has 11,664 points. The directions' energies are summed on it by tetrahedra, which have no smearing but converge more slowly with the k-mesh. The density, the spin and orbital moments and the elements' shares have a Gaussian smearing of 0.1 eV. The PAW data and the cutoff, of 627 eV, are the defaults of the DFT code.", "The remaining notes are on the crystal's structure and ground state.", "The magnetic order is undecided, since the lowest states are too close to rank with confidence."]}, "run_times": {"this_property": ["r²SCAN single point (7 atoms, 432 k-points, spin-polarised): 16 s on 4 vCPUs (Intel Xeon).", "NumPy and SciPy, dipolar sum over the spin density: 3 s on 4 vCPUs (Intel Xeon).", "r²SCAN single point with force-theorem magnetic anisotropy, continued from the converged state, 2 runs (7 atoms, 432 k-points, spin-polarised): 2.5 min (3,456-point k-mesh for the non-self-consistent bands) and 4.9 min (11,664-point k-mesh for the non-self-consistent bands) on 4 vCPUs (Intel Xeon).", "Together these used 31 vCPU-minutes."]}}